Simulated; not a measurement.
{"formula": "LaYMo2C3", "space_group": "Cm", "property": "optical response and colour of a metal", "method": {"name": "r²SCAN", "program": "dft", "known_error": "In our tests on 21 metals, its reflectance near 633 nm missed the measured one by 4 percentage points in the median, but by 19 to 28 in copper, TiN and AuAl₂, and in an earlier test by 38 in VN."}, "notes": ["The spectrum is that of independent particles, without local fields or spin–orbit coupling. The free electrons' damping isn't calculated, but taken as 0.1 eV. The transitions between bands are smeared by 0.1 eV, and their lifetimes, which would smooth peaks and dips, are left out.", "A reflectance is a flat surface's at normal incidence, and the colour is that of its mirror reflection in daylight. They and ε are means over polarisations. The film is free-standing and has that mean ε, and the sunlight is AM1.5G. The sphere is far smaller than the wavelength, and a value for a range is a mean over photon energy.", "r²SCAN misplaces the f levels of La, so the transitions from or to them are unreliable.", "The lowest plasmon is taken as the first energy at which ε₁ rises through zero with an ε₂ under 2, or under 5 if that zero is sharp. The strongest peak of energy loss can lie far higher. Over 8 eV ε₁ often grazes zero, so the plasmon can be many eV wide, and another zero could have counted. Its energy hasn't been tested against measurement."], "values": {"unscreened_plasma_energy_of_free_electrons_eV": 2.44, "least_unscreened_plasma_energy_over_polarisations_eV": 2.16, "polarisation_of_plasmon_and_onset": "in the direction in which the crystal conducts best", "lowest_plasmon_eV": 14.71, "interband_onset_eV": null, "reflectance_percent": {"450 nm": 41, "550 nm": 42, "633 nm": 42, "650 nm": 43}, "permittivity_at_633_nm": {"ε1": 6.1, "ε2": 13}, "interband_ε2": {"0.5 eV": 44, "0.75 eV": 32, "1 eV": 20, "1.25 eV": 17, "1.5 eV": 15, "2 eV": 13, "3 eV": 13, "5 eV": 10}, "colour_CIELAB": {"L*": 71, "a*": 0, "b*": 1, "C*": 1}, "sunlight_absorbed_by_an_opaque_piece_percent": 54, "daylight_through_a_10_nm_film_percent": 32, "width_of_hyperbolic_range_eV": 0.0, "absorption_of_a_small_sphere_in_water_um2_per_um3": {"400 to 700 nm": 13, "700 to 1350 nm": 6.6}, "mean_interband_ε2_from_800_to_2500_nm": 24}, "structure": {"cell": {"a": 11.358, "b": 3.471, "c": 5.864, "beta": 105.72}, "sites": [["La", "2a", 0, 0, 0], ["Y", "2a", 0.2185, 0, 0.6484], ["Mo", "2a", 0.4532, 0, 0.4419], ["Mo", "2a", 0.7606, 0, 0.2167], ["C", "2a", 0.3247, 0, 0.0931], ["C", "2a", 0.6098, 0, 0.3413], ["C", "2a", 0.8814, 0, 0.5571]], "relaxed_in": "r²SCAN", "starting_structure": "a calculated one from the Open Quantum Materials Database"}, "ground_state": {"method": "r²SCAN", "program": "dft", "energy_above_hull_meV_per_atom": 47, "magnetic_order": "none"}, "notes_on_the_results": {"notes": ["The free electrons' plasma energy is 2.44 eV (2.6 at 28° from c, 2.6 along b and 2.2 at 44° from a). The plasmon is given for light polarised in the direction in which the crystal conducts best. That polarisation's ε₁ first rises through zero at 0.85 eV, but with an ε₂ of 18 that is too damped to count as a plasmon. The lowest zero that is sharp, or has little loss, is the plasmon at 14.71 eV.", "For light polarised in the direction in which the crystal conducts best, the ε₂ of the transitions between bands is already over 1 at 0.3 eV, the lowest energy that is looked at, so no onset is given. A clear window, in which it stays under 1 just above the plasmon, is looked for only where the plasmon lies under 5 eV.", "At 633 nm, depending on the polarisation, the reflectance runs from 41 to 43%, a contrast of 3 points by the unrounded values.", "The absorption of a small sphere of it in water has no strong, clear peak between 0.5 and 5 eV, but rises to 39 μm² per μm³ by 5 eV. The sphere's plasmon needs ε₁ near −3.5 and a small ε₂.", "From 5.33 eV to 6.53 eV, ε₁ is negative for one polarisation and positive for another, and that is the widest of several such stretches. But to count as hyperbolic it has to be larger in size than ε₂ in both, and no such range is 0.05 eV wide. Within that stretch it comes nearest at 5.77 eV, where ε is −1.4 + 8.1i along b and 2.0 + 12i nearly perpendicular to the ab plane."]}, "run_times": {"this_property": ["r²SCAN single point with independent-particle optics (7 atoms, 600 k-points, 93 bands, k·p interpolation between the k-points): 90 s on 4 vCPUs (AMD EPYC)."]}}